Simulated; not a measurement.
{"formula": "Y3Ir2Cu2Si4", "space_group": "Immm", "property": "Mössbauer parameters", "of": {"nucleus": "193Ir"}, "method": {"name": "r²SCAN", "program": "dft", "known_error": "These runs use's own PAW data, which differ from the ground state's."}, "notes": ["Spin–orbit coupling is left out, which can move the gradients at and beside Ir. In our tests it moved some heavy elements' by next to nothing, and Bi's in Bi₂Se₃ by over half."], "values": {"sites": {"Ir": {"isomer_shift_mm_per_s": 0.05, "quadrupole_splitting_mm_per_s": 0.91, "Vzz_1e21_V_per_m2": 5.89, "asymmetry": 0.08, "Vzz_axis": "along c"}}}, "structure": {"cell": {"a": 4.038, "b": 4.058, "c": 23.638}, "sites": [["Y", "2a", 0, 0, 0], ["Y", "4j", 0.5, 0, 0.3539], ["Ir", "4i", 0, 0, 0.2498], ["Cu", "4j", 0.5, 0, 0.0964], ["Si", "4i", 0, 0, 0.4498], ["Si", "4j", 0.5, 0, 0.1949]], "relaxed_in": "r²SCAN", "starting_structure": "a guess, made by putting other elements into another crystal's structure, and relaxing or resizing it with learned potentials"}, "ground_state": {"method": "r²SCAN", "program": "dft", "energy_above_hull_meV_per_atom": 0, "magnetic_order": "none"}, "notes_on_the_results": {"notes": ["The parameters are for atoms at rest. Velocities are for the γ ray of 73 keV. The splitting has the sign of eQVzz, for the ground level's tabulated quadrupole moment Q of +751 mb (Stone, IAEA, INDC(NDS)-0833, 2021).", "By Löwdin's projections in the DFT code, Ir's d orbitals hold 8.09 electrons, and dxy + dx²−y² − (dxz + dyz)/2 − dz² is −0.15, with z along the axis of Vzz. These counts move charge from anions to cations, so they compare only between sites with like neighbours, and to about 0.03 electron. A positive imbalance makes Vzz more positive, but uneven p orbitals, which aren't counted, often outweigh it.", "The isomer shift is against Ir metal, from the density at the nucleus by a straight line that is fitted to the measured shifts of 7 sites. So few sites make the known error itself unsure, and five of them are complex ions, which we calculated in salts of our own choice."]}, "run_times": {"this_property": ["r²SCAN single point with electric field gradients (11 atoms, 960 k-points): 36 s on 4 vCPUs (Intel Xeon).", "r²SCAN single point with electric field gradients on a coarser k-mesh as a check (11 atoms, 560 k-points): 45 s on 4 vCPUs (Intel Xeon).", "r²SCAN single point (11 atoms, 560 k-points): 13 s on 16 vCPUs (AMD EPYC).", "Together these used 8.9 vCPU-minutes."]}}